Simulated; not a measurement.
{"formula": "C6H8O4Zn", "space_group": "P-1", "property": "Bader charges", "method": {"name": "r²SCAN+rVV10, with Bader's analysis of the density", "program": "our DFT code", "known_error": "In our tests on over 100 crystals, our DFT code's and VASP's mean charges of an element differed by 0.01 e in the median, and by about 0.3 e at most, in perchlorates, where our DFT code's match a calculation with all the electrons."}, "notes": ["Sites are numbered by element in the order of the structure's list, and are given only where an element's atoms differ by 0.05 e or more.", "A Bader charge is not an oxidation state: in a salt it's usually smaller, and in an alloy it also counts how the atoms share the space.", "Our own script averages the atoms' charges, and gives any maximum of the density on a bond between two like atoms of a non-metal or metalloid to those atoms.", "The remaining notes are on the crystal's structure and ground state.", "Another structure of this formula may hold other molecules, as an isomer does, and then isn't a form of the same compound.", "The gap in r²SCAN+rVV10 is typically 20 to 30% too narrow, by our tests."], "values": {"mean_charges_e": {"Zn": 1.4, "H": 0.03, "C": 0.57, "O": -1.27}, "charges_of_unlike_sites_e": {"H1": 0.03, "H2": 0.02, "H3": 0.0, "H4": 0.01, "H5": 0.05, "H6": 0.01, "H7": 0.08, "H8": 0.03, "C1": 1.71, "C2": 0.05, "C3": 1.69, "C4": -0.03, "C5": 0.04, "C6": -0.01}, "mean_basin_volumes_Å3": {"Zn": 11.0, "H": 6.7, "C": 7.0, "O": 16.0}}, "structure": {"cell": {"a": 4.813, "b": 6.594, "c": 11.42, "alpha": 106.17, "beta": 94.13, "gamma": 94.55}, "sites": [["Zn", "2i", 0.2445, 0.2034, 0.0883], ["H", "2i", 0.0859, 0.8032, 0.3346], ["H", "2i", 0.0866, 0.8377, 0.6154], ["H", "2i", 0.1971, 0.4491, 0.5663], ["H", "2i", 0.2551, 1.0009, 0.5372], ["H", "2i", 0.4333, 0.9569, 0.6683], ["H", "2i", 0.4989, 0.3118, 0.5633], ["H", "2i", 0.5087, 0.3539, 0.7851], ["H", "2i", 0.5209, 0.5831, 0.6439], ["C", "2i", 0.0496, 0.1223, 0.827], ["C", "2i", 0.1137, 0.174, 0.7097], ["C", "2i", 0.1933, 0.5639, 0.8187], ["C", "2i", 0.2304, 0.9803, 0.6275], ["C", "2i", 0.3149, 0.3761, 0.7367], ["C", "2i", 0.3867, 0.4334, 0.6206], ["O", "2i", 0.0694, 0.4508, 0.1783], ["O", "2i", 0.1678, 0.0022, 0.1788], ["O", "2i", 0.2219, 0.2008, 0.9199], ["O", "2i", 0.3469, 0.7313, 0.8766]], "relaxed_in": "r²SCAN+rVV10", "starting_structure": "a measured one from the Crystallography Open Database"}, "ground_state": {"method": "r²SCAN+rVV10", "program": "our DFT code", "energy_above_hull_meV_per_atom": 102, "magnetic_order": "none"}, "notes_on_the_results": {"notes": ["The remaining notes are on the crystal's structure and ground state.", "Another structure of this formula, a measured one (COD 4106603) in space group P2/c, lies 7 meV per atom below the crystal."]}, "run_times": {"this_property": ["Our DFT code, r²SCAN+rVV10 single point with Bader charges (38 atoms, 120 k-points): 25 s on 16 vCPUs (AMD EPYC)."]}}